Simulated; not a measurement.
{"formula": "Cs4CuGe2O7", "space_group": "P-1", "property": "relaxed structure and formation energy", "method": {"name": "r²SCAN+U (U = 3 eV on Cu)", "program": "dft", "known_error": "On oxides, oxysalts and halides of mono- and divalent Cu in our tests, each left out of the fit of its elements' energies, it missed measured formation enthalpies by 0.02 eV per atom on average. Its competing phases and elements may have used any of our builds. Put on one zero, their energies agreed within 0.13 meV per atom in nine of ten, but about one magnetic run in fifty ended in another state."}, "notes": ["A learned potential took the relaxation's first steps, and DFT finished it. No distortion of lower symmetry was looked for, except any that an order of spins or orbitals brings, so the crystal may be unstable against one.", "The hull is built from a list of measured and predicted phases of these elements, in the same method. Most of those were relaxed by a learned potential and then loosely by DFT, which in a few left the potential's cell as it was.", "The energies of the metals with a U, and of O₂, F₂ and Cl₂, each have a shift that is fitted to measured formation enthalpies.", "A label such as Cs1 counts that element's sites, in the structure's order.", "The formation energy is relative to bcc Cs, Cu's fitted energy, diamond Ge and O₂'s fitted energy.", "Our list of phases has no other structure of this formula, so none was compared.", "Its gap is called direct or indirect in the zone of the magnetic cell, which is twice as large as the crystal's primitive cell and folds its bands.", "In our tests on ten oxides and oxychlorides of divalent Cu, the gap in r²SCAN with a U missed measured ones by 0.4 eV on average, and was from 1.0 too narrow to 0.4 too wide.", "r²SCAN+U can choose the wrong magnetic order, or give one to a crystal that really has none."], "caution": "Some of these results are doubtful; see the notes after them.", "structure": {"cell": {"a": 6.6, "b": 7.636, "c": 7.675, "alpha": 115.5, "beta": 108.56, "gamma": 99.89}, "sites": [["Cs", "2i", 0.1801, 0.7726, 0.4081], ["Cs", "2i", 0.4504, 0.7288, 0.9595], ["Cu", "1a", 0, 0, 0], ["Ge", "2i", 0.2757, 0.2706, 0.4162], ["O", "1h", 0.5, 0.5, 0.5], ["O", "2i", 0.0091, 0.2505, 0.2426], ["O", "2i", 0.2958, 0.2619, 0.6408], ["O", "2i", 0.3, 0.0547, 0.217]], "relaxed_in": "r²SCAN+U (U = 3 eV on Cu)", "before_relaxation": {"source": "a calculated one from the Open Quantum Materials Database", "space_group": "P-1", "cell": {"a": 6.522, "b": 7.486, "c": 7.503, "alpha": 114.7, "beta": 108.12, "gamma": 100.39}, "sites": [["Cs", "2i", 0.1778, 0.7642, 0.3967], ["Cs", "2i", 0.449, 0.7249, 0.9545], ["Cu", "1a", 0, 0, 0], ["Ge", "2i", 0.2721, 0.2672, 0.4186], ["O", "1h", 0.5, 0.5, 0.5], ["O", "2i", 0.0057, 0.2554, 0.2439], ["O", "2i", 0.29, 0.2528, 0.6462], ["O", "2i", 0.3005, 0.0494, 0.2164]]}}, "values": {"formation_energy_eV_per_atom": -1.792, "energy_above_hull_meV_per_atom": 8, "band_gap_eV": 2.24, "gap_is_direct": false, "least_direct_gap_eV": 2.27, "density_g_per_cm3": 4.59, "volume_Å3_per_atom": 22.05, "magnetic_order": "antiferromagnetic", "kind_of_order_is_decided_in_this_method": false, "net_moment_μB_per_formula_unit": 0.0, "dimensions_of_bonding": 3, "is_polar": false, "nearest_neighbours_Å": {"Ge–O": 1.72, "Cu–O": 1.97, "Cs–O": 2.95}, "neighbours": {"Cs1": "8 O at 2.99 to 3.64 Å and 1 Ge at 3.54 Å", "Cs2": "6 O at 2.95 to 3.35 Å", "Cu": "4 O (2 at 1.97 and 2 at 1.99 Å) [CuO₄ square, angles 83 to 97°]", "Ge": "4 O at 1.72 to 1.79 Å [GeO₄ tetrahedron, angles 96 to 118°]", "O1": "2 Ge at 1.79 Å (180° apart) and 4 Cs (2 at 3.33 and 2 at 3.35 Å)", "O2": "1 Ge at 1.77 Å, 1 Cu at 1.99 Å (Ge–O–Cu 90°) and 3 Cs (1 at 3.00, 1 at 3.35 and 1 at 3.46 Å)", "O3": "1 Ge at 1.72 Å and 5 Cs (4 at 2.95 to 3.18 and 1 at 3.64 Å)", "O4": "1 Ge at 1.78 Å, 1 Cu at 1.97 Å (Ge–O–Cu 91°) and 4 Cs at 2.99 to 3.27 Å"}, "shortest_distances_of_other_pairs_Å": {"Cu–Ge": 2.67, "Ge–Ge": 3.58, "Cs–Cu": 3.7, "Cs–Cs": 3.82}, "lowest_mixture_of_other_formulas": [{"formula": "Cs2GeO3", "space_group": "P2_1/c", "share_of_atoms": 0.857, "formation_energy_eV_per_atom": -1.965, "structure_is_from": "the Materials Project"}, {"formula": "CuO", "space_group": "C2/c", "share_of_atoms": 0.143, "formation_energy_eV_per_atom": -0.813, "structure_is_from": "the Materials Project"}], "energy_above_that_mixture_meV_per_atom": 8}, "notes_on_the_results": {"notes": ["The lowest orders that were compared lie within 1 meV per magnetic atom of each other, so in this method the crystal would order only below about 10 K, if at all, unless other pairs of spins couple more strongly.", "Through its 4 O, Cu shares edges with 2 Ge. Through its 4 O, Ge shares an edge with 1 Cu, and a corner with 1 Ge (Ge–O–Ge 180°). That count leaves out Cs.", "The magnetic order is undecided, since the lowest states are too close to rank with confidence.", "The gap depends on the order: in r²SCAN+U and on the same k-points, another state, with a net moment of 1.0 μB per formula unit, has a gap that is 0.11 eV narrower.", "Occupations of the d shells' natural orbitals, out of 1 for each spin, with U = 3 eV on Cu: Cu, majority 1.00 × 3, 0.99, 0.98 and minority 1.00 × 3, 0.97, 0.41.", "The electrons with a U may settle in several states, and this is the lowest that a search found in this cell."]}, "run_times": {"relaxation_and_ground_state": ["The learned potential PET-MAD, first guess at the structure, which DFT may not use (14 atoms): 15 s on 4 vCPUs (AMD EPYC).", "r²SCAN+U single point, 21 runs (spin-polarised): from 8 s (14 atoms, 36 k-points) to 69 s (28 atoms, 80 k-points) on 16 vCPUs (Intel Xeon), summing to 6.0 min.", "r²SCAN+U single point (14 atoms, 36 k-points, light settings): 8 s on 4 vCPUs (Intel Xeon).", "r²SCAN+U search for the lowest filling of the orbitals, 2 runs (spin-polarised, light settings): 19 s (14 atoms, 8 k-points) and 30 s (28 atoms, 4 k-points) on 4 vCPUs (Intel Xeon).", "r²SCAN+U relaxation (14 atoms, 36 k-points, spin-polarised, 5 steps): 16 s on 16 vCPUs (Intel Xeon).", "r²SCAN+U single point with band energies, 2 runs (28 atoms, 80 k-points, spin-polarised): 74 s (bands at 59 k-points) and 2.3 min (bands at 73 k-points) on 16 vCPUs (Intel Xeon).", "Together these used 2.7 vCPU-hours."]}}